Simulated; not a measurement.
{"formula": "P4O7Se", "space_group": "P-1", "property": "band gap", "method": {"name": "HSE06, without phonons or spin–orbit coupling, but for the values that name the coupling", "program": "dft", "known_error": "In our tests on crystals of molecules or rare-gas atoms, HSE06's gap was 2 to 4.6 eV narrower than our G₀W₀'s and 3.8 narrower than one measured band gap, though 0.3 above one edge of absorption."}, "notes": ["Coordinates of k are in the reciprocal axes of the conventional cell."], "values": {"band_gap_eV": 4.59, "gap_type": "indirect", "valence_top_at": "zone-boundary point k = (0.5, 0, −0.5)", "conduction_bottom_at": "zone-boundary point k = (0, 0, 0.5)", "least_direct_gap_eV": 4.68, "least_direct_gap_at": "zone-boundary point k = (0.5, 0, −0.5)", "band_gap_with_spin_orbit_eV": 4.54}, "structure": {"cell": {"a": 6.68, "b": 7.15, "c": 8.168, "alpha": 93.58, "beta": 104.96, "gamma": 94.52}, "sites": [["P", "2i", 0.1312, 0.2738, 0.2675], ["P", "2i", 0.2047, 0.0227, 0.8601], ["P", "2i", 0.2369, 0.7527, 0.6021], ["P", "2i", 0.2796, 0.6438, 0.9461], ["O", "2i", -0.0086, 0.7088, 0.5763], ["O", "2i", 0.0342, 0.0504, 0.192], ["O", "2i", 0.0259, 0.6166, 0.8742], ["O", "2i", 0.2538, 0.2202, 0.922], ["O", "2i", 0.2767, 0.9674, 0.6921], ["O", "2i", 0.3095, 0.8795, 0.9882], ["O", "2i", 0.3381, 0.6363, 0.7586], ["Se", "2i", 0.3462, 0.7189, 0.3934]], "relaxed_in": "r²SCAN+rVV10", "starting_structure": "a calculated one from the Materials Project"}, "ground_state": {"method": "r²SCAN+rVV10", "program": "dft", "energy_above_hull_meV_per_atom": 101, "band_gap_eV": 3.82, "magnetic_order": "none"}, "notes_on_the_results": {"notes": ["The gap with spin–orbit coupling is HSE06's, less the 0.05 eV that the coupling takes from the gap in r²SCAN on this structure."]}, "run_times": {"this_property": ["HSE06 single point with band energies (24 atoms, 18 k-points, bands at 8 k-points): 21 s on 16 vCPUs (AMD EPYC).", "r²SCAN single point, 2 runs (24 atoms): 6 s (36 k-points) and 13 s (120 k-points) on 16 vCPUs (AMD EPYC).", "r²SCAN single point with band energies, 2 runs (24 atoms, 36 k-points): 11 s (bands at 37 k-points) and 18 s (bands at 105 k-points) on 16 vCPUs.", "r²SCAN+SOC single point with band energies (24 atoms, 36 k-points, with a search for the band edges over many further k-points): 25 s on 16 vCPUs (AMD EPYC).", "Together these used 25 vCPU-minutes.", "Of these, the runs added for a study of the band edges with spin–orbit coupling (methods run: r²SCAN, r²SCAN+SOC) used 19 vCPU-minutes.", "A calculation may also rest on runs that weren't added for it."]}}